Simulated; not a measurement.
{"formula": "ScFePd6", "space_group": "Fm-3m", "property": "optical response and colour of a metal", "method": {"name": "r²SCAN", "program": "dft", "known_error": "In our tests on 21 metals, its reflectance near 633 nm missed the measured one by 4 percentage points in the median, but by 19 to 28 in copper, TiN and AuAl₂, and in an earlier test by 38 in VN."}, "notes": ["The spectrum is that of independent particles, without local fields or spin–orbit coupling. The free electrons' damping isn't calculated, but taken as 0.1 eV. The transitions between bands are smeared by 0.1 eV, and their lifetimes, which would smooth peaks and dips, are left out.", "A reflectance is a flat surface's at normal incidence, and the colour is that of its mirror reflection in daylight. They and ε are means over polarisations. The film is free-standing and has that mean ε, and the sunlight is AM1.5G. The sphere is far smaller than the wavelength, and a value for a range is a mean over photon energy. The dip is the lowest clear local minimum from 390 to 750 nm, and its place is only rough.", "These are the figures of the magnetic order that is given, and can change much with that order. The plasma energy and colour can be far off if the moments are false.", "The lowest plasmon is taken as the first energy at which ε₁ rises through zero with an ε₂ under 2, or under 5 if that zero is sharp. The strongest peak of energy loss can lie far higher. Over 8 eV ε₁ often grazes zero, so the plasmon can be many eV wide, and another zero could have counted. Its energy hasn't been tested against measurement.", "The remaining notes are on the crystal's structure and ground state.", "r²SCAN puts the magnetic metals Cr, Fe and Co too low in energy beside many of their compounds, so one that has been made can seem unstable, most of all where that element is among its competing phases.", "r²SCAN can give a metal moments that are too large, or that the real one lacks, and can choose the wrong order."], "values": {"unscreened_plasma_energy_of_free_electrons_eV": 4.54, "lowest_plasmon_eV": 8.85, "interband_onset_eV": null, "reflectance_percent": {"450 nm": 60, "550 nm": 61, "633 nm": 56, "650 nm": 55}, "permittivity_at_633_nm": {"ε1": 5.1, "ε2": 27}, "dip_in_reflectance": {"wavelength_nm": 720, "reflectance_percent": 55}, "interband_ε2": {"0.5 eV": 32, "0.75 eV": 37, "1 eV": 37, "1.25 eV": 35, "1.5 eV": 27, "2 eV": 28, "3 eV": 17, "5 eV": 5.9}, "colour_CIELAB": {"L*": 82, "a*": -2, "b*": 0, "C*": 2}, "sunlight_absorbed_by_an_opaque_piece_percent": 40, "daylight_through_a_10_nm_film_percent": 15, "absorption_of_a_small_sphere_in_water_um2_per_um3": {"400 to 700 nm": 12, "700 to 1350 nm": 4.6}, "mean_interband_ε2_from_800_to_2500_nm": 34}, "structure": {"cell": {"a": 7.837}, "sites": [["Sc", "4a", 0, 0, 0], ["Fe", "4b", 0.5, 0.5, 0.5], ["Pd", "24d", 0, 0.25, 0.25]], "relaxed_in": "r²SCAN", "starting_structure": "a calculated one, made by putting other elements into a structure from the Materials Project or the Crystallography Open Database and relaxing it with the learned potential PET-OMat"}, "ground_state": {"method": "r²SCAN", "program": "dft", "energy_above_hull_meV_per_atom": 24, "magnetic_order": "ferromagnetic"}, "notes_on_the_results": {"notes": ["The mean ε₁ first rises through zero at 0.85 eV, but with an ε₂ of 39 that is too damped to count as a plasmon. The lowest zero that is sharp, or has little loss, is the plasmon at 8.85 eV.", "Up to 8 eV, the mean ε₂ of the transitions between bands has a local peak of 29 at 2.1 eV. It is already over 1 at 0.3 eV, the lowest energy that is looked at, so no onset is given. A clear window, in which it stays under 1 just above the plasmon, is looked for only where the plasmon lies under 5 eV.", "The absorption of a small sphere of it in water has no strong, clear peak between 0.5 and 5 eV, but rises to 90 μm² per μm³ by 5 eV. The sphere's plasmon needs ε₁ near −3.5 and a small ε₂."]}, "run_times": {"this_property": ["r²SCAN single point with independent-particle optics (8 atoms, 1,024 k-points, 149 bands, k·p interpolation between the k-points, spin-polarised): 2.8 min on 4 vCPUs (AMD EPYC)."]}}